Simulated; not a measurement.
{"formula": "Li3Ba2US6", "space_group": "C2/m", "property": "Bader charges", "method": {"name": "r²SCAN+rVV10, with Bader's analysis of the density", "program": "our DFT code", "known_error": "In our tests on over 100 crystals, our DFT code's and VASP's mean charges of an element differed by 0.01 e in the median, and by about 0.3 e at most, in perchlorates, where our DFT code's match a calculation with all the electrons."}, "notes": ["A Bader charge is not an oxidation state: in a salt it's usually smaller, and in an alloy it also counts how the atoms share the space.", "Our own script averages the atoms' charges, and gives any maximum of the density on a bond between two like atoms of a non-metal or metalloid to those atoms.", "The values leave out spin–orbit coupling.", "The remaining notes are on the crystal's structure and ground state.", "A partly filled 5f shell has several states in r²SCAN, and a calculation can end in one that is up to 0.1 eV per atom above the lowest, with another gap and another ranking of the magnetic orders.", "The ground state's moments on uranium are the spins alone, without the orbital moments that spin–orbit coupling brings. The real moments on uranium, and their order, may be quite different, or they may vanish.", "r²SCAN puts the filled 5f levels of uranium too high and the empty ones too low, so the real gap may be much wider than r²SCAN's.", "With spin–orbit coupling a gap in r²SCAN+rVV10 is usually too narrow, so it needn't be nearer the real one than the gap without.", "r²SCAN+rVV10 can choose the wrong magnetic order, or give one to a crystal that really has none."], "structure": {"cell": {"a": 7.198, "b": 13.659, "c": 6.373, "beta": 110.41}, "sites": [["Li", "2a", 0, 0, 0], ["Li", "4g", 0, 0.3918, 0], ["Ba", "4h", 0, 0.176, 0.5], ["U", "2d", 0, 0.5, 0.5], ["S", "4i", 0.2629, 0, 0.7315], ["S", "8j", 0.217, 0.3634, 0.7677]], "relaxed_in": "r²SCAN+rVV10", "starting_structure": "a calculated one from the Alexandria database"}, "values": {"mean_charges_e": {"Li": 0.9, "Ba": 1.48, "U": 2.17, "S": -1.3}, "mean_basin_volumes_Å3": {"Li": 4.1, "Ba": 27.3, "U": 18.1, "S": 34.8}}, "ground_state": {"method": "r²SCAN+rVV10", "program": "our DFT code", "energy_above_hull_meV_per_atom": 65, "magnetic_order": "antiferromagnetic"}, "run_times": {"this_property": ["Our DFT code, r²SCAN+rVV10 single point with Bader charges (24 atoms, 80 k-points, spin-polarised): 82 s on 16 vCPUs (Intel Xeon)."]}}